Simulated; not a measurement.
{"formula": "V4Cr2Al3C3", "space_group": "C2/c", "property": "magnetic ground state among collinear orders", "method": {"name": "r²SCAN", "program": "dft", "known_error": "On metals of V to Ni other than oxides and halides in our tests, it told rightly whether a magnet has a net moment or is an antiferromagnet in 82 of 96, made strong magnets' net moments 14% too large on average, and gave moments to 13 of 22 that have no magnetic order. Its competing phases and elements may have used any of our builds. Put on one zero, their energies agreed within 0.13 meV per atom in nine of ten, but about one magnetic run in fifty ended in another state."}, "notes": ["The moments are spins alone, and a site's is that within a sphere whose radius is about 0.4 of its atom's shortest bond.", "A label such as C1 counts that element's sites, in the structure's order.", "r²SCAN puts the magnetic metals Cr, Fe and Co too low in energy beside many of their compounds, so one that has been made can seem unstable, most of all where that element is among its competing phases.", "Plain r²SCAN's moments in the antiferromagnetic metals that we tested were about right where the measured ones are large, but 1 to 2 μB too high where those are about 2 μB or less. Plain r²SCAN also gives moments, small or large, to many metals that have no magnetic order."], "caution": "Some of these results are doubtful; see the notes after them.", "structure": {"cell": {"a": 8.657, "b": 4.993, "c": 13.28, "beta": 102.57}, "sites": [["V", "8f", 0.1119, 0.0851, 0.0856], ["V", "8f", 0.2219, 0.0829, 0.4143], ["Cr", "8f", 0.0539, 0.4171, 0.9147], ["Al", "4e", 0, 0.9085, 0.25], ["Al", "8f", 0.1619, 0.4221, 0.25], ["C", "4c", 0.25, 0.25, 0], ["C", "8f", 0.0836, 0.2493, 0.5001]], "relaxed_in": "r²SCAN", "starting_structure": "a calculated one from the Open Quantum Materials Database"}, "values": {"magnetic_order": "antiferromagnetic", "kind_of_order_is_decided_in_this_method": true, "net_moment_μB_per_formula_unit": 0.0, "site_moments_μB": {"Cr": [1.45, -1.45], "C1": [0.05, -0.05, 0.0]}, "list_of_orders": [{"order": "the ground state's order (spins opposed in all of the Cr–Cr pairs at 2.78 Å, half at 4.03 Å and none at 4.24 Å)", "energy_meV_per_magnetic_atom": -41}, {"order": "spins opposed in all of the Cr–Cr pairs at 2.78 Å, none at 4.03 Å and none at 4.24 Å", "energy_meV_per_magnetic_atom": -31}, {"order": "spins opposed in none of the Cr–Cr pairs at 2.78 Å, all at 4.03 Å and none at 4.24 Å", "energy_meV_per_magnetic_atom": -15.5}, {"order": "spins opposed in all of the Cr–Cr pairs at 2.78 Å, all at 4.03 Å and none at 4.24 Å", "energy_meV_per_magnetic_atom": -13.4}, {"order": "parallel spins", "energy_meV_per_magnetic_atom": 0}]}, "ground_state": {"method": "r²SCAN", "program": "dft", "energy_above_hull_meV_per_atom": 58}, "notes_on_the_results": {"notes": ["By their coarse meshes of k-points, the list's energies can be several meV off.", "Spins are opposed in all of the Cr–Cr pairs at 2.76 Å.", "This is the lowest state found from 17 collinear starts. The list's distances and energies, per Cr, are from rougher runs with fewer k-points, on the structure relaxed from parallel spins. With the two compared states relaxed and with the full k-points, this state lies 41 meV per Cr below parallel spins. The list leaves out further states, from +32 up."]}}